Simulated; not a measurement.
{"formula": "WS2", "space_group": "P-6m2", "property": "point defect", "of": {"defect": "F on S's site", "site": ["S", "2h", "1/3", "2/3", 0.0809]}, "method": {"name": "HSE06 supercell at one k-point, with the atoms held where r²SCAN+rVV10 left them after a search in PBEsol, and corrected for its size", "program": "VASP 6.6.1, with our DFT code for the band gap and the permittivities, and pydefect 0.10.1 for the correction"}, "notes": ["Only the nearest neighbours are listed, so longer bonds may be left out.", "The remaining notes are on the crystal's structure and ground state.", "The gap in r²SCAN+rVV10 is typically 20 to 30% too narrow, by our tests."], "values": {"host_band_gap_eV": 1.68, "stable_charges": [1, 0, -1], "transition_levels": [{"charges": "+1/0", "above_valence_band_eV": 0.69, "below_conduction_band_eV": 0.99}, {"charges": "0/-1", "above_valence_band_eV": 1.56, "below_conduction_band_eV": 0.12}]}, "structure": {"cell": {"a": 3.169, "c": 19.319}, "sites": [["W", "1a", 0, 0, 0], ["W", "2h", "1/3", "2/3", 0.3233], ["S", "2g", 0, 0, 0.2424], ["S", "2g", 0, 0, 0.4042], ["S", "2h", "1/3", "2/3", 0.0809]], "relaxed_in": "r²SCAN+rVV10", "starting_structure": "a calculated one from the Alexandria database"}, "ground_state": {"method": "r²SCAN+rVV10", "program": "our DFT code", "energy_above_hull_meV_per_atom": 8, "magnetic_order": "none"}, "notes_on_the_results": {"notes": ["Charges from +1 to −1 were calculated, in a supercell of 81 atoms whose images lie 9.5 Å apart. There, at one mean-value k-point, away from Γ, VASP relaxed twelve defect structures with PBEsol, and then, with r²SCAN+rVV10, the best at each charge that the defect held. A relaxation stops, often at its first step in the second functional, once it is predicted to gain under 4 meV more in the first or 8 meV in the second, and that gain is counted. One that runs out of steps may have up to 50 meV left. The size correction (after Kumagai and Oba) uses a static permittivity of 4.8 to 12.9 by axis. Of three sites it is on the one that is lowest at a charge of +1, by 0.06 and 0.10 eV in PBEsol. Its other charges were started only there, and on another site its levels may differ.", "VASP then ran HSE06 on three of the defect's structures and on the perfect cell, with the atoms held. Those are the states that were stable in r²SCAN or might become so, and the hybrid hasn't tested any other charge. The valence-band top is the perfect cell's highest level, moved by r²SCAN's step from its k-point to the true top, and the gap of 1.7 eV is HSE06's by our DFT code. These values leave out spin–orbit coupling, which narrows the ground state's gap by 0.07 eV.", "As the Fermi level rises through the gap, the defect's charge goes from +1 to 0, then −1. (+1/0) lies 0.69 eV above the valence-band top and 0.99 eV below the conduction-band bottom. (0/−1) lies 1.56 eV above the valence-band top and 0.12 eV below the conduction-band bottom.", "Counting from the valence-band top, the study from r²SCAN+rVV10's energies, in the same gap, has (+1/0) at 0.75 eV; (0/−1) at 1.41 eV.", "At a charge of +1, it has 3 W at 2.22 Å, where S had 3 W at 2.41 Å, and lies 0.3 Å off the site. At a charge of 0, with one unpaired electron and 75% of the atoms' spin on one W, it has 2 W at 2.15 Å, where S had 3 W at 2.41 Å (of which 1 W is now 2.72 Å away), and lies 0.4 Å off the site. At a charge of −1, it has 2 W at 2.16 to 2.21 Å, where S had 3 W at 2.41 Å (of which 1 W is now 2.97 Å away), and lies 0.5 Å off the site.", "The remaining notes are on the crystal's structure and ground state.", "The crystal lies 8 meV per atom above another structure of this formula, a measured one (COD 9012191) in space group P6_3/mmc."], "on_the_method": {"known_error": "Twenty donors' levels were 0.13 eV from measured ones on average, but the eight deeper than 0.1 eV were 0.3 off and the worst 1.2."}}, "run_times": {"this_property": ["Our DFT code, r²SCAN single point, 2 runs (9 atoms): 6 s (98 k-points) and 12 s (288 k-points) on 4 vCPUs (AMD EPYC).", "Our DFT code, r²SCAN single point with band energies, 3 runs (9 atoms, 98 k-points): from 6 s (bands at 8 k-points) to 14 s (bands at 67 k-points) on 4 vCPUs (AMD EPYC), summing to 29 s.", "Our DFT code, HSE06 single point with band energies (9 atoms, 162 k-points, bands at 2 k-points): 59 s on 16 vCPUs (Intel Xeon).", "Our DFT code, r²SCAN single point with band energies (9 atoms, 162 k-points, bands at 4 k-points): 9 s on 4 vCPUs (Intel Xeon).", "Our DFT code, r²SCAN DFPT Γ-point phonons, permittivity and Born charges with their ground state (9 atoms, 162 k-points, further k-points of its own for the field's response): 32 s on 16 vCPUs (Intel Xeon).", "pydefect, finite-size charge corrections, 13 runs: 2 to 5 s each on 4 vCPUs, summing to 33 s.", "Its runs, timed or not, include those on the perfect crystal, and the semilocal search for the defect's structures."]}}